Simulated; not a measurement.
{"material": "Nb(110) on MoB(112) (α-MoB structure)", "family": "metal films on ceramics with which they would react", "design": {"metal": "Nb(110)", "substrate": "MoB(112)"}, "interface": "Nb(110) on MoB(112) (α-MoB structure)", "metal_structure": "bcc", "model": "A clean film on a clean face, at 0 K. It is strained to a common cell with at least six of its atoms to a layer, and never to a smaller one or a multiple of that, even where the two lattices match, so it usually meets the face at many different sites. The work of adhesion is the work to part them, or twice the metal's surface energy if that is less. The contact angle follows from it by the Young–Dupré equation.", "method": "r²SCAN+rVV10 with PAW at 450 eV, in the DFT code. The learned potential PET-MAD searched for the face's reconstruction and the film's placing, and DFT relaxed the lowest that it found, with the ceramic's lower half held and the film's outer layers rigid. There is no dipole correction. Each material's crystal and surface energy, and an insulator's band edges, were calculated once beforehand, and aren't among this design's timed runs.", "check_against_measurements": {"summary": "This method failed its check. On 45 pairs that would react, changes in the work of adhesion were 1.3 J/m² from those of liquid drops, mostly read at second hand, where 0.45 was allowed and predicting none gives 0.94. Under half of the large changes had the right sign. The drops' works were divided by 0.78, for temperature. A real drop lies on the products of its reaction, while this film lies on the unreacted crystal. The angle was not scored, and the height and any barrier are unchecked.", "properties": {}}, "work_of_adhesion_J_per_m2": 4.72, "work_to_part_J_per_m2": 4.72, "work_to_part_before_sides_relax_J_per_m2": 5.39, "work_to_part_by_PET_MAD_J_per_m2": 4.21, "given_back_as_sides_relax_J_per_m2": {"film": 0.35, "ceramic": 0.32}, "contact_angle_degrees": 25, "metal_surface_energy_J_per_m2": 2.48, "ceramic_surface_energy_mean_of_both_faces_J_per_m2": 3.06, "first_layer_above_highest_ceramic_atom_angstrom": 1.83, "first_layer_to_nearest_ceramic_atom": {"Nb–B": {"least_angstrom": 2.2, "mean_angstrom": 2.47, "film_atoms": 10, "film_atoms_near_the_least": 7, "near_means_within_angstrom": 0.35}, "Nb–Mo": {"least_angstrom": 2.58, "mean_angstrom": 2.83, "film_atoms": 10, "film_atoms_near_the_least": 6, "near_means_within_angstrom": 0.35}}, "in_the_top_angstrom_of_a_cell_of_the_bare_face": "4 B and 4 Mo", "area_angstrom2": 77.0, "film_principal_strains": [0.0617, -0.0559], "angle_as_laid_between_film_shortest_in_plane_bond_and_face_shortest_repeat_degrees": 38.5, "k_mesh": [6, 2, 1], "crystals": ["MoB is indexed in I41/amd, with a = 3.111 Å, c = 16.931 Å, as DFT relaxed it. It started from the Crystallography Open Database's entry 9008953, which PET-MAD relaxed first."], "structure_relaxed_by_PET_MAD": {"cell_angstrom": [[4.4, 0.0, 0.0], [0.0, 17.493, 0.0], [0.0, 0.0, 27.279]], "elements": ["B", "B", "B", "B", "Mo", "Mo", "Mo", "Mo", "Mo", "Mo", "Mo", "Mo", "B", "B", "B", "B", "B", "B", "B", "B", "Mo", "Mo", "Mo", "Mo", "Mo", "Mo", "Mo", "Mo", "B", "B", "B", "B", "B", "B", "B", "B", "Mo", "Mo", "Mo", "Mo", "Mo", "Mo", "Mo", "Mo", "B", "B", "B", "B", "B", "B", "B", "B", "Mo", "Mo", "Mo", "Mo", "Mo", "Mo", "Mo", "Mo", "B", "B", "B", "B", "Nb", "Nb", "Nb", "Nb", "Nb", "Nb", "Nb", "Nb", "Nb", "Nb", "Nb", "Nb", "Nb", "Nb", "Nb", "Nb", "Nb", "Nb", "Nb", "Nb", "Nb", "Nb", "Nb", "Nb", "Nb", "Nb", "Nb", "Nb", "Nb", "Nb", "Nb", "Nb", "Nb", "Nb", "Nb", "Nb", "Nb", "Nb", "Nb", "Nb"], "positions_angstrom": [[3.287, 6.449, 5.5], [3.287, 15.196, 5.5], [0.013, 2.076, 5.5], [0.013, 10.822, 5.5], [2.21, 2.667, 5.799], [2.21, 11.414, 5.799], [1.09, 7.04, 5.798], [1.09, 15.786, 5.798], [3.294, 0.04, 6.126], [3.294, 8.787, 6.126], [0.007, 4.414, 6.125], [0.007, 13.161, 6.125], [2.228, 5.077, 5.868], [2.228, 13.824, 5.868], [1.072, 0.704, 5.869], [1.072, 9.451, 5.869], [1.094, 5.819, 7.602], [1.094, 14.566, 7.602], [2.205, 1.445, 7.602], [2.205, 10.192, 7.602], [0.027, 2.12, 7.812], [0.027, 10.866, 7.812], [3.273, 6.493, 7.812], [3.273, 15.239, 7.812], [1.1, 8.232, 8.207], [1.1, 16.979, 8.207], [2.2, 3.859, 8.207], [2.2, 12.606, 8.207], [0.0, 4.54, 8.384], [0.0, 13.287, 8.384], [3.3, 0.167, 8.384], [3.3, 8.913, 8.384], [3.255, 5.266, 9.788], [3.327, 14.013, 9.728], [0.002, 0.892, 9.757], [0.004, 9.639, 9.774], [2.199, 1.571, 9.911], [2.216, 10.33, 9.923], [1.05, 5.943, 9.948], [1.124, 14.701, 9.891], [3.26, 7.701, 10.401], [3.318, 16.424, 10.322], [-0.038, 3.297, 10.396], [0.048, 12.065, 10.288], [2.147, 3.986, 10.562], [2.24, 12.763, 10.499], [1.074, 8.403, 10.564], [1.122, 17.11, 10.525], [0.988, 4.676, 12.026], [1.185, 13.496, 11.95], [2.224, 0.296, 11.943], [2.174, 9.148, 12.004], [0.002, 0.972, 12.076], [0.008, 9.848, 12.116], [3.178, 5.377, 12.117], [3.4, 14.154, 12.008], [1.002, 7.142, 12.429], [1.184, 15.815, 12.378], [2.148, 2.654, 12.421], [2.261, 11.578, 12.373], [-0.064, 3.368, 12.804], [0.099, 12.198, 12.479], [3.187, 7.918, 12.797], [3.34, 16.474, 12.611], [4.64, 1.844, 14.7], [7.096, 3.507, 14.801], [5.007, 5.05, 14.477], [7.126, 6.712, 14.746], [4.672, 8.398, 14.755], [6.734, 9.96, 14.519], [4.38, 11.762, 14.644], [6.37, 13.683, 14.52], [4.137, 15.612, 14.661], [6.634, 0.107, 14.391], [4.561, -0.178, 16.995], [6.848, 1.531, 17.064], [4.736, 3.311, 17.093], [6.939, 5.034, 17.115], [4.726, 6.726, 17.094], [6.848, 8.496, 17.082], [4.573, 10.237, 17.047], [6.7, 11.994, 16.995], [4.464, 13.748, 16.998], [6.669, 15.535, 16.938], [4.618, 1.519, 19.449], [6.818, 3.268, 19.449], [4.618, 5.018, 19.449], [6.818, 6.767, 19.449], [4.618, 8.516, 19.449], [6.818, 10.266, 19.449], [4.618, 12.015, 19.449], [6.818, 13.764, 19.449], [4.618, 15.514, 19.449], [6.818, -0.23, 19.449], [4.618, -0.23, 21.779], [6.818, 1.519, 21.779], [4.618, 3.268, 21.779], [6.818, 5.018, 21.779], [4.618, 6.767, 21.779], [6.818, 8.516, 21.779], [4.618, 10.266, 21.779], [6.818, 12.015, 21.779], [4.618, 13.764, 21.779], [6.818, 15.514, 21.779]]}, "structure_relaxed_by_DFT": {"cell_angstrom": [[4.4, 0.0, 0.0], [0.0, 17.493, 0.0], [0.0, 0.0, 27.279]], "elements": ["B", "B", "B", "B", "Mo", "Mo", "Mo", "Mo", "Mo", "Mo", "Mo", "Mo", "B", "B", "B", "B", "B", "B", "B", "B", "Mo", "Mo", "Mo", "Mo", "Mo", "Mo", "Mo", "Mo", "B", "B", "B", "B", "B", "B", "B", "B", "Mo", "Mo", "Mo", "Mo", "Mo", "Mo", "Mo", "Mo", "B", "B", "B", "B", "B", "B", "B", "B", "Mo", "Mo", "Mo", "Mo", "Mo", "Mo", "Mo", "Mo", "B", "B", "B", "B", "Nb", "Nb", "Nb", "Nb", "Nb", "Nb", "Nb", "Nb", "Nb", "Nb", "Nb", "Nb", "Nb", "Nb", "Nb", "Nb", "Nb", "Nb", "Nb", "Nb", "Nb", "Nb", "Nb", "Nb", "Nb", "Nb", "Nb", "Nb", "Nb", "Nb", "Nb", "Nb", "Nb", "Nb", "Nb", "Nb", "Nb", "Nb", "Nb", "Nb"], "positions_angstrom": [[3.287, 6.449, 5.5], [3.287, 15.196, 5.5], [0.013, 2.076, 5.5], [0.013, 10.822, 5.5], [2.21, 2.667, 5.799], [2.21, 11.414, 5.799], [1.09, 7.04, 5.798], [1.09, 15.786, 5.798], [3.294, 0.04, 6.126], [3.294, 8.787, 6.126], [0.007, 4.414, 6.125], [0.007, 13.161, 6.125], [2.228, 5.077, 5.868], [2.228, 13.824, 5.868], [1.072, 0.704, 5.869], [1.072, 9.451, 5.869], [1.094, 5.819, 7.602], [1.094, 14.566, 7.602], [2.205, 1.445, 7.602], [2.205, 10.192, 7.602], [0.027, 2.12, 7.812], [0.027, 10.866, 7.812], [3.273, 6.493, 7.812], [3.273, 15.239, 7.812], [1.1, 8.232, 8.207], [1.1, 16.979, 8.207], [2.2, 3.859, 8.207], [2.2, 12.606, 8.207], [0.0, 4.54, 8.384], [0.0, 13.287, 8.384], [3.3, 0.167, 8.384], [3.3, 8.913, 8.384], [3.266, 5.262, 9.763], [3.328, 14.008, 9.718], [-0.003, 0.892, 9.74], [-0.003, 9.636, 9.756], [2.19, 1.571, 9.9], [2.206, 10.323, 9.908], [1.061, 5.941, 9.928], [1.131, 14.696, 9.876], [3.266, 7.687, 10.395], [3.314, 16.415, 10.32], [-0.036, 3.291, 10.386], [0.04, 12.06, 10.295], [2.148, 3.991, 10.553], [2.231, 12.753, 10.492], [1.077, 8.397, 10.55], [1.123, 17.115, 10.511], [1.018, 4.673, 11.991], [1.177, 13.485, 11.939], [2.203, 0.28, 11.934], [2.161, 9.131, 11.977], [-0.013, 0.969, 12.039], [-0.01, 9.843, 12.063], [3.213, 5.39, 12.053], [3.385, 14.154, 11.979], [1.002, 7.143, 12.41], [1.136, 15.812, 12.342], [2.161, 2.653, 12.407], [2.263, 11.566, 12.369], [-0.064, 3.389, 12.775], [0.086, 12.199, 12.5], [3.203, 7.916, 12.764], [3.321, 16.48, 12.609], [4.62, 1.832, 14.653], [7.089, 3.53, 14.773], [4.989, 5.073, 14.474], [7.121, 6.719, 14.709], [4.66, 8.428, 14.732], [6.729, 10.005, 14.518], [4.386, 11.761, 14.65], [6.374, 13.716, 14.516], [4.167, 15.638, 14.636], [6.626, 0.124, 14.406], [4.556, -0.15, 16.959], [6.847, 1.542, 17.014], [4.759, 3.326, 17.012], [6.97, 5.067, 17.058], [4.761, 6.76, 17.041], [6.87, 8.526, 17.005], [4.596, 10.272, 17.0], [6.708, 12.029, 16.945], [4.466, 13.796, 16.957], [6.663, 15.58, 16.902], [4.629, 1.548, 19.353], [6.829, 3.297, 19.353], [4.629, 5.047, 19.353], [6.829, 6.796, 19.353], [4.629, 8.546, 19.353], [6.829, 10.295, 19.353], [4.629, 12.044, 19.353], [6.829, 13.794, 19.353], [4.629, 15.543, 19.353], [6.829, -0.201, 19.353], [4.629, -0.201, 21.683], [6.829, 1.548, 21.683], [4.629, 3.297, 21.683], [6.829, 5.047, 21.683], [4.629, 6.796, 21.683], [6.829, 8.546, 21.683], [4.629, 10.295, 21.683], [6.829, 12.044, 21.683], [4.629, 13.794, 21.683], [6.829, 15.543, 21.683]]}, "notes_on_the_results": {"warnings": ["By PET-MAD's energies of known phases, these two would react, by 0.22 eV an atom. This is their contact before any new phase has grown."]}, "run_times": ["search of a film's placings with PET-MAD (104 atoms): 72 s on 16 vCPUs (AMD EPYC).", "r²SCAN+rVV10 relaxation of a slab, 5 runs (40 to 104 atoms): 49 to 373 s each on 16 vCPUs (AMD EPYC, Intel Xeon)."]}